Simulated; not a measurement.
{"formula": "Zn3Ga2Al2", "space_group": "P-1", "property": "plasma frequency and Fermi velocity", "method": {"name": "r²SCAN", "program": "The DFT code and BoltzTraP2 26.3.1", "known_error": "In our tests on 28 metals, its plasma frequencies missed the measured ones by 13% in the median and were mostly too high, most of all in the magnets Fe and FeSn, at 1.7 and 2.6 times the measured."}, "notes": ["BoltzTraP2 interpolated the bands from 6962 irreducible k-points. The sums over the Fermi surface are at 300 K, without spin–orbit coupling. The plasma frequency is Drude's, unscreened. All electrons are taken to have one mean free path λ, which isn't calculated. Correlations that make electrons heavier are left out.", "The remaining notes are on the crystal's structure and ground state.", "The crystal's structure is within 0.1 Å of space group C2/m."], "values": {"plasma_frequency_eV": 7.82, "rms_fermi_velocity_1e5_m_per_s": 11.4, "resistivity_times_mean_free_path_1e-16_ohm_m2": 9.76, "lowest_plasma_frequency_eV": 6.43, "highest_plasma_frequency_eV": 8.64, "resistivity_times_mean_free_path_along_best_axis_1e-16_ohm_m2": 8.58, "resistivity_times_mean_free_path_along_worst_axis_1e-16_ohm_m2": 12.7}, "structure": {"cell": {"a": 4.488, "b": 5.123, "c": 6.143, "alpha": 106.24, "beta": 102.65, "gamma": 110.98}, "sites": [["Zn", "1a", 0, 0, 0], ["Zn", "2i", 0.2647, 0.2647, 0.5292], ["Ga", "2i", 0.1174, 0.6182, 0.2364], ["Al", "2i", 0.3745, 0.8741, 0.7491]], "relaxed_in": "r²SCAN", "starting_structure": "a calculated one from the Alexandria database"}, "ground_state": {"method": "r²SCAN", "program": "dft", "energy_above_hull_meV_per_atom": 94, "magnetic_order": "none"}, "notes_on_the_results": {"notes": ["The plasma frequency is 8.64 eV at 19° from b, 8.22 normal to the ab plane and 6.43 at 2° from a, with a root mean square of 7.82. On their own k-mesh, these sums have 0.31 states per eV and atom at the Fermi level.", "The resistivity times λ is 8.58 × 10⁻¹⁶ Ω m² at 21° from b, 8.93 at 5° from the normal to the ab plane and 12.7 along a, with a harmonic mean of 9.76."]}, "run_times": {"this_property": ["r²SCAN single point with band energies, 11 runs (7 atoms, 378 k-points): from 5 s to 25 s (both of those: bands at 320 k-points) on 16 vCPUs, summing to 3.0 min.", "BoltzTraP2, band interpolation and Boltzmann transport, 3 runs (7 atoms, 6 bands): from 12 s (347 irreducible k-points) to 33 s (2,500 irreducible k-points) on 4 vCPUs (Intel Xeon), summing to 58 s.", "BoltzTraP2, band interpolation and Boltzmann transport (7 atoms, 6 bands, 6,962 irreducible k-points): 2.0 min on 32 vCPUs (Intel Xeon).", "Together these used 1.9 vCPU-hours."]}}